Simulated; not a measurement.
{"formula": "ZnSb2O6", "space_group": "P4_2/mnm", "property": "doping limits", "method": {"name": "r²SCAN supercells of the charged native defects, at one k-point, corrected for their size, and set against HSE06's band edges", "program": "VASP 6.6.1, with our DFT code for the band edges and the permittivity, and pydefect 0.10.1 for the correction", "known_error": "Where two crystals' limits differed by 0.75 eV or more, the one with the lower value had reached the higher measured carrier density in 26 of 26 p-type pairs, mostly against three oxides, and 36 of 47 n-type ones, and in wide gaps the limits can be too hopeful by 0.7 eV or more."}, "notes": ["The limits are from vacancies of Zn, Sb and O; interstitial Zn, Sb and O; the antisites O on Zn, O on Sb, Zn on O, Sb on O, Sb on Zn and Zn on Sb. Net charges are in brackets, with any spin. With its electrons paired, each is taken at its usual charges, or, if it has none, at growing charges of both signs, up to one that is too great for it, and beyond 4 only as far as its ions' full charges lead. Unpaired electrons are tried where one of those states has a level for them. A listed state needn't be the defect's stable one anywhere in the gap, and at a high charge may include carriers that the host traps beside it. The supercell has 90 atoms, and its images lie 10.4 Å apart. There, at one mean-value k-point, away from Γ, VASP relaxed 95 defect structures with PBEsol, and then, with r²SCAN, each defect's best at each charge that it held. A relaxation stops, often at its first step in the second functional, once it is predicted to gain under 4 meV more in the first or 8 meV in the second, and that gain is counted. One that runs out of steps may have up to 50 meV left. The size correction (after Kumagai and Oba) uses a static permittivity of 10.0 to 12.6 by axis.", "A limit is the Fermi level at which the first of these native defects costs nothing, and says nothing of whether a dopant dissolves or is shallow.", "The remaining notes are on the crystal's structure and ground state.", "The gap of an oxide of Zn, Cd, In or tetravalent Sn in r²SCAN is often half the real one."], "caution": "Some of these results are doubtful; see the notes after them.", "values": {"host_band_gap_eV": 2.77, "p_type_limit_above_valence_band_eV": 1.58, "n_type_limit_below_conduction_band_eV": -1.44, "growth_for_these_limits": "the best for each doping"}, "structure": {"cell": {"a": 4.682, "c": 9.294}, "sites": [["Zn", "2a", 0, 0, 0], ["Sb", "4e", 0, 0, 0.3322], ["O", "4f", 0.3111, 0.3111, 0], ["O", "8j", 0.3007, 0.3007, 0.3267]], "relaxed_in": "r²SCAN", "starting_structure": "a measured one from the Crystallography Open Database"}, "ground_state": {"method": "r²SCAN", "program": "our DFT code", "energy_above_hull_meV_per_atom": 0, "magnetic_order": "none"}, "notes_on_the_results": {"notes": ["Aligned by the mean electrostatic potential, HSE06's valence-band top lies 0.93 eV below r²SCAN's, and its conduction-band bottom 0.28 eV above r²SCAN's, whose gap is 1.56 eV with the supercell's settings. These values leave out spin–orbit coupling, which hardly changes the ground state's gap. The chemical potentials are bounded by the crystal's competing phases, calculated in our DFT code with r²SCAN at 0 K, and by O₂ at 1000 K and 1 bar, with free energies from CODATA and the NIST-JANAF tables. Any lower form of its own formula is ignored.", "p-type limit: 1.58 eV, counted from the valence-band top into the gap. With the Fermi level there, Sb on Zn (3+) costs nothing. This is in the growth that favours p-type doping most, with chemical potentials, counted from the elements at 0 K, of −2.20 eV for Zn, −2.82 eV for Sb and −1.10 eV for O, in equilibrium with O₂ gas at 1000 K and 1 bar and solid Zn₇Sb₂O₁₂.", "In that growth, with the Fermi level at the valence-band top, the formation energies, in the order in which the donors would pin it, are −4.73 eV for Sb on Zn (3+), −2.28 eV for interstitial Zn (2+), −2.04 eV for Sb on Zn (2+, spin 1/2), −1.67 eV for the O vacancy (2+), −3.53 eV for Sb on O (5+), −2.44 eV for Zn on O (4+), −2.96 eV for interstitial Sb (5+), −1.77 eV for Sb on O (4+, spin 1/2), −1.18 eV for Zn on O (3+, spin 1/2), −0.83 eV for interstitial Sb (4+, spin 1/2), −0.07 eV for Zn on O (2+), 1.32 eV for Sb on O (3+), 0.50 eV for the O vacancy (+, spin 1/2), 1.50 eV for interstitial Sb (3+), 0.82 eV for Sb on Zn (+), 2.92 eV for Sb on O (2+, spin 1/2), 2.64 eV for Zn on O (+, spin 1/2), 7.47 eV for O on Zn (2+), 5.76 eV for Sb on O (+), 6.19 eV for O on Zn (+, spin 1/2) and 10.09 eV for O on Sb (+, spin 2). Where a defect costs more at a greater charge, by these energies it never takes that charge with the Fermi level in the gap. For Sb on O (7+) there is only a rough estimate from PBEsol, by which it would pin the Fermi level later. Sb on Zn (3+) has 6 O at 1.99 Å, where Zn had 6 O at 2.07 Å.", "n-type limit: −1.44 eV, counted from the conduction-band bottom into the gap, and so inside the band. Only with the Fermi level there would Zn on Sb (3−) cost nothing. This is in the growth that favours n-type doping most, with chemical potentials, counted from the elements at 0 K, of −1.52 eV for Zn, −0.57 eV for Sb and −1.96 eV for O, in equilibrium with solid SbO₂ from the Materials Project and solid Sb₂O₃ from the Materials Project.", "In that growth, with the Fermi level at the conduction-band bottom, the formation energies, in the order in which the acceptors would pin it, are 4.32 eV for Zn on Sb (3−), 2.99 eV for the Zn vacancy (2−), 4.55 eV for Zn on Sb (2−, spin 1/2), 11.78 eV for the Sb vacancy (5−), 11.17 eV for the Sb vacancy (4−, spin 1/2), 6.82 eV for interstitial O (2−), 14.23 eV for O on Sb (4−, spin 1/2), 7.55 eV for O on Zn (2−), 13.33 eV for O on Sb (3−), 5.36 eV for the Zn vacancy (−, spin 1/2), 5.52 eV for interstitial O (−, spin 1/2), 13.01 eV for O on Sb (2−, spin 1/2), 8.01 eV for O on Zn (−, spin 1/2) and 13.66 eV for O on Sb (−, spin 1). Where a defect costs more at a greater charge, by these energies it never takes that charge with the Fermi level in the gap. Zn on Sb (3−) has 6 O at 2.06 to 2.08 Å, where Sb had 6 O at 1.99 Å.", "HSE06 often falls short in a gap this wide. DD-RSH-CAM, a hybrid whose exact exchange follows the crystal's screening in r²SCAN, puts the band edges 4.1 eV apart, by our DFT code and without spin–orbit coupling. In oxides that is often 0.5 eV or more too wide. With its edges in place of HSE06's, the same defects would give a p-type limit of 2.63 eV and an n-type limit of −1.17 eV. In our tests on four oxides and nitrides, published n-type limits lay within about 0.2 eV of DD-RSH-CAM's, and three p-type ones between the two hybrids'.", "O on Zn (4+), O on Zn (3+), O on Sb (3+) and O on Sb (2+) are left out, since each doesn't hold that charge here, and takes electrons from the valence band or from distant atoms. Interstitial Sb (+), O on Zn (4−), O on Zn (3−), O on Sb (5−), Zn on O (2−), Zn on O (−) and Sb on O (−) are left out, since each doesn't hold that charge here, and gives electrons to the conduction band or to distant atoms. Whether a defect holds a charge was tested only in PBEsol or r²SCAN, so a state that is left out might be held with the Fermi level between r²SCAN's band edge and HSE06's. The n-type limit lies beyond r²SCAN's own band edge, so such a state could pin the Fermi level sooner. A hole or an electron in a wide orbital that is made of a band's own states is taken to move with that band's edge from r²SCAN to HSE06. The formation energies above include that change, which is 0.56 eV for interstitial Sb (3+), 0.28 eV for interstitial Sb (4+, spin 1/2), 0.56 eV for Sb on Zn (+), 0.28 eV for Sb on Zn (2+, spin 1/2) and 0.93 eV for the Zn vacancy (−, spin 1/2). Far inside a band, a charge state that wasn't calculated can form first. So may one that the defect doesn't hold at the band's edge. Such a limit can therefore be too hopeful, by up to about 1 eV."]}, "run_times": {"this_property": ["Our DFT code, r²SCAN single point (18 atoms, 75 k-points): 7 s on 4 vCPUs (Intel Xeon 6975P-C).", "Our DFT code, HSE06 single point with band energies (18 atoms, 75 k-points, bands at 2 k-points): 68 s on 16 vCPUs (AMD EPYC).", "Our DFT code, r²SCAN single point with band energies (18 atoms, 108 k-points, bands at 4 k-points): 11 s on 4 vCPUs (Intel Xeon Platinum 8488C).", "Our DFT code, r²SCAN DFPT Γ-point phonons, permittivity and Born charges with their ground state (18 atoms, 64 k-points, further k-points of its own for the field's response): 2.4 min on 4 vCPUs (AMD EPYC).", "pydefect, finite-size charge corrections, 134 runs: 2 to 4 s each on 4 vCPUs, summing to 5.1 min.", "Our DFT code, r²SCAN DFPT permittivity and Born charges with their ground state (18 atoms, 64 k-points, further k-points of its own for the field's response): 34 s on 16 vCPUs (AMD EPYC).", "Our DFT code, RPA@r²SCAN dielectric matrix at one q-point with its ground state (18 atoms, 4 k-points, 850 empty bands, 150 eV screening cutoff): 31 s on 16 vCPUs (AMD EPYC).", "Our DFT code, DD-RSH-CAM single point (18 atoms, 75 k-points): 25 s on 16 vCPUs (AMD EPYC).", "Our DFT code, DD-RSH-CAM's screened stand-in single point with band energies (18 atoms, 75 k-points, bands at 2 k-points): 97 s on 16 vCPUs (AMD EPYC).", "Its runs, timed or not, include those on the perfect crystal, and any on an element, but not those behind its hull of competing phases."]}}